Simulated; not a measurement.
{"formula": "Na7Al2Sb5", "space_group": "P2_1/m", "property": "effective masses", "method": {"name": "r²SCAN+rVV10 without spin–orbit coupling or phonons, as the bare bands' conductivity masses, averaged over each edge's carriers at 300 K", "program": "The DFT code and BoltzTraP2 26.3.1", "known_error": "In our tests against HSE06 with spin–orbit coupling, r²SCAN's mean masses were 8% off for the electrons of 12 semiconductors and 13% off for the holes of nine, which were mostly too light."}, "notes": ["A carrier's mass is the harmonic mean over directions.", "The distance to the next band is the least at one k-point, among the states within 0.1 eV of the edge.", "Spin–orbit coupling on its heavy atoms can change the masses markedly.", "Coordinates of k are in the reciprocal axes of the conventional cell.", "The remaining notes are on the crystal's structure and ground state.", "Without spin–orbit coupling, a narrow gap in r²SCAN+rVV10 of a compound of Sb, Te, Hg or Tl can be too wide as well as too narrow."], "values": {"electron_mass_mₑ": 0.32, "electron_masses_by_direction_mₑ": {"along b": 0.13, "at 4° from [10−1]": 0.79, "at 8° from [101]": 3.0}, "electron_density_of_states_mass_mₑ": 0.85, "effective_density_of_conduction_states_at_300_K_per_cm3": 2e+19, "conduction_bottom_at": "Γ", "distance_to_the_next_conduction_band_eV": 0.54, "hole_mass_mₑ": 0.81, "hole_masses_by_direction_mₑ": {"at 5° from the normal to the bc plane": 0.46, "along b": 0.77, "at 5° from c": 4.4}, "hole_density_of_states_mass_mₑ": 1.4, "effective_density_of_valence_states_at_300_K_per_cm3": 4e+19, "valence_top_at": "near k = (0.42, 0, −0.35)", "distance_to_the_next_valence_band_eV": 0.28}, "structure": {"cell": {"a": 7.67, "b": 13.512, "c": 8.141, "beta": 118.08}, "sites": [["Na", "2e", 0.0609, 0.25, 0.2617], ["Na", "2e", 0.2702, 0.25, 0.8582], ["Na", "2e", 0.5995, 0.25, 0.4061], ["Na", "4f", 0.3081, 0.5763, 0.8826], ["Na", "4f", 0.3906, 0.0747, 0.5842], ["Al", "4f", 0.0877, 0.589, 0.1603], ["Sb", "2e", 0.6952, 0.25, 0.8396], ["Sb", "4f", 0.0294, 0.6023, 0.4634], ["Sb", "4f", 0.2776, 0.0796, 0.1517]], "relaxed_in": "r²SCAN+rVV10", "starting_structure": "a calculated one from the Materials Project"}, "ground_state": {"method": "r²SCAN+rVV10", "program": "dft", "energy_above_hull_meV_per_atom": 0, "magnetic_order": "none"}, "run_times": {"this_property": ["r²SCAN+rVV10 single point with band energies, 7 runs (28 atoms, 32 k-points): from 13 s (bands at 2 k-points) to 81 s (bands at 320 k-points) on 16 vCPUs (AMD EPYC), summing to 5.9 min.", "BoltzTraP2, band interpolation and Boltzmann transport (28 atoms, 3 bands, 720 irreducible k-points): 16 s on 4 vCPUs (AMD EPYC).", "Together these used 95 vCPU-minutes."]}}